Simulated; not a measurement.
{"material": "amorphous Mg₆₁Ta₃₂Ni₇", "nominal_atomic_percent": {"Mg": 61.0, "Ni": 7.0, "Ta": 32.0}, "how_its_cells_were_made": "The learned potential PET-MAD-S 1.6 cooled 6 melts of about 100 atoms (starting temperature 2300 to 2500 K) at 26 to 77 K/ps, with its pressure corrected to DFT's, to 45% of their starting temperature, and then to 300 K in a few ps. VASP, in r²SCAN at one k-point, without spin, then relaxed each glass's atoms and volume at 0 K. So fast a quench leaves more disorder than a real glass has, and the composition may really crystallise or unmix.", "caution": "Some of these results are doubtful; see the notes after them.", "cell": "Number 4 of 6. One cell's values scatter about the glass's.", "atoms_in_the_cell": {"Mg": 61, "Ni": 7, "Ta": 32}, "structure": {"method": "A learned potential's quench, relaxed in r²SCAN by VASP.", "cubic_cell_side_angstrom": 12.625, "positions_angstrom": {"Mg": [[7.62, 8.27, 1.35], [9.45, 0.65, 11.5], [3.86, 12.42, 11.98], [3.05, 6.1, 6.5], [5.37, 9.73, 12.37], [7.54, 2.32, 9.83], [0.37, 4.32, 7.4], [0.42, 7.36, 6.86], [3.74, 0.52, 8.87], [4.88, 8.07, 5.35], [1.24, 11.6, 8.05], [7.73, 2.23, 6.57], [6.88, 2.22, 0.59], [7.55, 8.2, 10.79], [9.8, 0.58, 8.53], [6.68, 12.35, 8.19], [5.69, 4.61, 5.66], [2.45, 0.46, 5.55], [9.36, 10.3, 12.33], [9.33, 6.66, 3.18], [7.62, 6.72, 5.71], [10.44, 3.29, 9.69], [8.8, 12.02, 5.95], [5.17, 6.94, 0.04], [0.13, 8.78, 9.61], [11.72, 11.56, 10.5], [3.28, 10.67, 3.88], [9.3, 7.7, 8.15], [8.37, 10.94, 2.9], [0.06, 1.64, 8.82], [8.15, 4.98, 0.98], [8.4, 3.77, 3.96], [11.41, 6.12, 9.31], [5.21, 1.23, 5.98], [10.49, 2.77, 6.4], [6.22, 6.06, 3.03], [4.7, 2.42, 11.17], [1.85, 6.18, 9.22], [10.58, 5.7, 5.87], [3.0, 3.34, 5.82], [11.17, 9.95, 7.25], [6.8, 9.33, 7.29], [2.06, 10.82, 10.6], [5.64, 11.9, 1.77], [5.28, 3.58, 8.31], [4.81, 8.61, 2.53], [9.07, 9.05, 5.2], [8.9, 10.49, 9.34], [4.96, 10.12, 9.6], [2.73, 8.77, 8.03], [2.59, 3.2, 9.24], [6.13, 10.96, 4.68], [0.23, 2.57, 4.87], [4.07, 10.96, 6.77], [11.87, 0.14, 6.31], [6.83, 12.17, 11.44], [7.36, 1.0, 3.49], [8.15, 4.84, 8.0], [6.28, 4.76, 11.12], [4.92, 6.87, 9.34], [9.01, 5.66, 10.76]], "Ni": [[4.47, 0.76, 3.64], [9.0, 3.22, 11.87], [10.35, 8.49, 10.48], [4.46, 1.7, 1.21], [8.51, 0.09, 1.13], [7.06, 8.52, 3.86], [1.66, 0.82, 10.63]], "Ta": [[0.47, 12.5, 3.63], [12.05, 1.86, 11.87], [5.24, 3.1, 3.21], [2.34, 7.2, 1.31], [11.22, 4.28, 2.94], [2.98, 5.26, 11.66], [12.54, 1.95, 1.88], [1.12, 4.6, 1.28], [0.84, 12.2, 0.28], [0.51, 4.04, 10.9], [2.71, 0.09, 2.02], [0.3, 6.6, 11.78], [2.7, 8.16, 11.38], [0.74, 5.49, 4.29], [2.51, 2.71, 2.95], [2.7, 9.99, 0.87], [11.0, 12.0, 1.57], [3.35, 5.38, 3.54], [2.02, 7.94, 4.1], [4.24, 4.33, 1.1], [0.91, 10.16, 5.43], [11.07, 4.55, 0.12], [11.81, 8.1, 4.49], [2.2, 2.26, 12.62], [10.25, 7.44, 0.04], [11.06, 10.87, 4.26], [0.58, 9.91, 2.58], [12.2, 6.93, 1.97], [9.74, 2.27, 1.46], [12.6, 9.26, 12.6], [10.42, 1.03, 3.77], [10.45, 9.11, 2.21]]}}, "density": {"method": "The volume that VASP's r²SCAN gave after the learned potential's quench.", "known_error": "Against 31 measured amorphous metals it was 3% high on average, and its root-mean-square error in a change was 9%.", "g_per_cm3": 6.34}, "resistivity": {"method": "Calculated by the Kubo–Greenwood formula, in r²SCAN without spin, by our plane-wave PAW DFT code, at 500 eV on a shifted 3×3×3 mesh. The formula's delta function is broadened to a half-width of 0.1 eV at 1/e of its height. The conductivity is averaged over the axes. The structure is VASP's relaxed one, with no thermal motion, so the temperature enters only by the Fermi function. Spin–orbit coupling, localisation beyond the cell, and a real sample's impurities, voids and surfaces are left out.", "known_error": "It narrowly missed our bar on 93 measured amorphous metals with under 40% of Mn, Fe and Co. It was about 10% low on average, and the root-mean-square error of the logarithm was 26% (32% among films), against 53% for one constant. By a split made afterwards, the 71 that are based on transition metals give 21% against 28%, with 83% of clearly different pairs in the right order, where our bar is 85%. All ten that measure over 300 µΩ cm came out at 0.4 to 0.7 of that. Only one of the 93 held nitrogen, and none was a boride or phosphide of an early transition metal.", "at_300_k_microohm_cm": 144.0, "at_other_broadenings_microohm_cm": {"0.05 eV": 144.0, "0.2 eV": 136.0, "0.4 eV": 131.0}, "notes_on_the_results": {"cautions": ["Among the checked alloys that were calculated at 100 to 200 µΩ cm, one constant did as well as this method (22%), so a small difference from another such alloy may not be real."]}}, "density_of_states": {"method": "Our sums over the same levels, in r²SCAN without spin, by our plane-wave PAW DFT code, each broadened by exp(−x²/s²) with s = 0.15 eV, and counting both spins.", "known_error": "It wasn't checked against measurements. A measured Sommerfeld coefficient is larger than the bare one, by the electrons' coupling to vibrations and spins.", "at_the_fermi_level_per_ev_and_atom": 0.58}, "notes_on_the_results": {"caution": ["Some or all of this alloy's cells have partly unmixed, into domains about as wide as a cell. So the values can depend on the cell's size, and needn't be a uniform glass's."]}, "run_times": ["r²SCAN ground state and Kubo–Greenwood sums in our DFT code (100 atoms): 364 s on 16 vCPUs (AMD EPYC)."]}